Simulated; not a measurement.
{"step": "CF3C(O)2CHC(O)CF2O* → CF2C(O)CHC(CF3)(O)O* + O*", "face": "Cu(111)", "about": "Part of a network of reactions for the thermal atomic layer deposition of Cu on itself. The slab was cut from the crystal at rev-vdW-DF2's lattice (a = 3.608 Å), and is 6.2 Å thick, with its lowest 50% of atoms held. In rev-vdW-DF2's tests of this slab with Cl, CO and an adatom, a finer k-mesh than the energies' moved an energy of adsorption by up to 0.02 eV (1.4%), a wider cell (where the site was the same) by 0.03 eV (2.2%), and more held layers by 0.04 eV (3.0%), where the percentages are of those energies' mean size.", "method": "Plane-wave PAW DFT in our DFT code. rev-vdW-DF2 made the structures and vibrations, from starts that learned potentials proposed, and r²SCAN+rVV10, optB88-vdW and RPBE are single points on those structures. optB88-vdW is close kin to rev-vdW-DF2, so their agreement shows little, and RPBE has no dispersion, so it binds large fragments too weakly. A star marks what is adsorbed. Each fragment is alone in its cell on a clean face, where a film that grows is crowded and rough. Energies are electronic, with no zero-point energy unless they say so. The slab is Cu100, with its lowest 50 atoms held, in a cell of 1.41 nm² by 25 Å, with a dipole correction. Its k-mesh is 2×2 shifted for structures and 3×3 shifted for energies, which are extrapolated from a Gaussian smearing of 0.2 eV. Each energy had a search for lower electronic states. rev-vdW-DF2's also tested for a magnet, and the other methods have spin only where it found one. Wavenumbers are with the slab held still, so by the reduced mass the stretch of a bond to one of its atoms is too low, by up to about half where that atom is much the lighter. Reactants and products are each at their lowest found, and apart, from runs that aren't among those timed here. Atoms count as bonded within 1.22 times the sum of their covalent radii plus 0.1 Å, and hollows of different stacking aren't told apart.", "search": "The learned potential PET-MAD began 18 scans and 40 guesses with the bonds half made, and refined the lowest, which it also tried at 24 other places. Another learned potential climbed from 32 copies of the lowest tops. DFT tried 3 of the lowest paths, and a lower one may exist. Moves between sites and conformers are taken to be faster than the step. One calculator jumped between all these structures, which is the likely cause of any warning on its trajectory's energy.", "known_errors": ["Against 15 barriers of small molecules on Ru, Rh, Ir and NiAl, derived from measurements (three are those of functionals that match molecular beams, one of them RPBE), the mean absolute error was 0.41 eV (46% of the mean size) in rev-vdW-DF2, 0.50 (55%) in r²SCAN+rVV10, 0.35 (39%) in optB88-vdW and 0.16 (18%) in RPBE. On average rev-vdW-DF2 put the 7 from the gas 0.56 eV (77%) too low, the 5 splittings on the surface 0.29 eV (31%) too low and the 3 recombinations 0.28 eV (22%) too high. In rev-vdW-DF2, 29 differences between them of over 0.2 eV (0.87 on average) were 58% off, and 86% had the right sign. So rev-vdW-DF2 missed our pass mark (0.2 eV and 25%, with differences under 50% off and 85% right in sign). RPBE met it. Trends between faces are barely tested. No measured case had a halogen, a precursor or a large ligand, or was on Mo or a silicide.", "A random 162 steps were searched again on PET-MAD alone, about three times as hard and from another seed. In rev-vdW-DF2 its top was over 0.1 eV lower (about 14% of a typical barrier) in 24, and that much higher in 11. Only 10 of the lower ones were converged saddles that lead to the products, and those were at most 0.5 eV lower.", "As a test of the program alone, VASP made r²SCAN+rVV10 single points on the same structures for 1099 steps of smaller fragments without spin. Its barriers differed from our DFT code's by a mean 0.004 eV (0.6% of their mean size), and by at most 0.03."], "outcome": "The top is a saddle that was converged on DFT's forces, with a negative curvature along its mode. DFT relaxations from its two sides gave the structures before and after it. Those could stop at 0.05 eV/Å, so either may be a shelf and no true minimum.", "top_above_the_reactants_eV": {"rev-vdW-DF2": 1.57, "r²SCAN+rVV10": 1.75, "optB88-vdW": 1.55, "RPBE": 1.5, "range": "0.25 eV, 16% of their mean size (0.20 eV without RPBE)"}, "reaction_energy_eV": {"rev-vdW-DF2": 1.17, "r²SCAN+rVV10": 1.13, "optB88-vdW": 1.17, "RPBE": 1.25, "range": "0.12 eV, 10% of their mean size (0.04 eV without RPBE)", "signs": "agree"}, "rates": {"about": "By transition-state theory, at kT/h over the highest in free energy of the top and the two sides, with no tunnelling, diffusion or count of equivalent paths. Where two fragments meet, a constant is per site, and is to be multiplied by both coverages. The adsorbate's atoms vibrate harmonically on a rigid slab, with imaginary modes and those under 50 cm⁻¹ raised to that, which understates the entropy of what is loosely bound.", "°C": [200, 300, 400], "forward": {"rev-vdW-DF2_zero_point_change_to_the_top_eV": -0.06, "rev-vdW-DF2_prefactor_over_the_top_at_300_°C_per_s": "8.5e+12", "log10_rate_constant_per_s": {"rev-vdW-DF2": [-3.2, -0.3, 1.7], "r²SCAN+rVV10": [-5.1, -1.9, 0.3], "optB88-vdW": [-3.0, -0.2, 1.8], "RPBE": [-2.5, 0.3, 2.2], "range": [2.6, 2.2, 1.9], "range_without_RPBE": [2.1, 1.7, 1.5]}}, "backward": {"rev-vdW-DF2_zero_point_change_to_the_top_eV": 0.0, "rev-vdW-DF2_prefactor_over_the_top_at_300_°C_per_s": "6.5e+12", "log10_rate_constant_per_s": {"rev-vdW-DF2": [8.5, 9.3, 9.8], "r²SCAN+rVV10": [6.2, 7.3, 8.2], "optB88-vdW": [8.7, 9.5, 10.0], "RPBE": [10.1, 10.6, 10.9], "range": [3.9, 3.3, 2.7], "range_without_RPBE": [2.5, 2.2, 1.8]}}}, "in_rev-vdW-DF2": {"apart": {"CF3C(O)2CHC(O)CF2O*": "O to 1 Cu; C to 1 Cu; O to 2 Cu (×3)", "O*": "O to 3 Cu", "CF2C(O)CHC(CF3)(O)O*": "O to 1 Cu; C to 1 Cu (×2); O to 2 Cu (×2)"}, "along_the_path": {"before": {"eV_against_the_top_on_the_structures_mesh": -1.5, "parting_C12–O13_Å": 1.36, "bonded": "O to 1 Cu (×2); C to 1 Cu (×2); O to 2 Cu (×2)"}, "top": {"eV_against_the_top_on_the_structures_mesh": 0.0, "parting_C12–O13_Å": 2.44, "bonded": "O to 1 Cu (×2); C to 1 Cu; O to 2 Cu; O to 3 Cu"}, "after": {"eV_against_the_top_on_the_structures_mesh": -0.02, "parting_C12–O13_Å": 2.86, "bonded": "O to 1 Cu; C to 1 Cu; O to 2 Cu (×2); O to 3 Cu"}}, "at_the_top": {"bonds_to_the_slab_Å": {"O1–Cu(s)": [1.97], "C3–Cu(s)": [2.16], "O6–Cu(s)": [1.93], "O7–Cu(s)": [2.0, 2.01], "O13–Cu(s)": [1.9, 1.9, 1.96]}, "own_bonds_Å": {"O1–C2": 1.3, "C2–C3": 1.45, "C3–C5": 1.56, "C5–O6": 1.39, "C5–O7": 1.42, "C5–C8": 1.56, "C8–F9": 1.35, "C8–F10": 1.35, "C8–F11": 1.36, "C2–C12": 1.43, "C12–F14": 1.3, "C12–F15": 1.31}, "bader_charge_e": -2.45, "bader_charges_e": {"O1": -1.08, "C2": 0.78, "C3": -0.16, "C5": 1.05, "O6": -1.05, "O7": -1.03, "C8": 1.75, "F9": -0.63, "F10": -0.63, "F11": -0.63, "C12": 1.31, "O13": -0.95, "F14": -0.61, "F15": -0.62}, "work_function_eV": {"clean": 5.04, "with_it": 5.53}, "d_band_centre_of_the_bonded_atoms_when_clean_eV": -2.45, "largest_move_of_a_slab_atom_Å": 0.26, "wavenumbers_cm-1": "95i 52 56 58 62 88 116 145 170 180 192 220 247 289 323 338 362 384 386 402 450 470 477 503 527 565 601 627 663 692 766 833 883 930 958 1015 1079 1098 1116 1195 1303 1314 1341 1375 3040", "structure_Å": "O1 0.00 0.00 1.99; C2 0.57 -1.11 2.36; C3 0.09 -2.45 2.08; H4 0.70 -3.23 2.56; C5 -1.41 -2.87 2.15; O6 -2.29 -1.96 1.58; O7 -1.52 -4.16 1.58; C8 -1.83 -3.02 3.65; F9 -3.10 -3.45 3.75; F10 -1.73 -1.84 4.30; F11 -1.03 -3.91 4.30; C12 1.82 -0.98 3.05; O13 3.38 -0.71 1.19; F14 2.21 0.17 3.52; F15 2.46 -1.99 3.59; Cu(s) -0.32 0.22 0.06; Cu(s) 0.94 -2.22 0.11; Cu(s) -1.56 -1.96 -0.21; Cu(s) -2.85 -4.37 0.10; Cu(s) -0.28 -4.40 0.03; Cu(s) 3.52 -2.22 0.06; Cu(s) 2.22 0.18 -0.02; Cu(s) 4.83 0.09 0.15"}}, "notes": ["Whatever has over nine atoms other than H is in a wider cell than the rest. Each energy is taken against its own cell's clean slab."], "run_times": ["a search for a fragment's poses with the learned potential PET-MAD (115 atoms): 1,010 s on 16 vCPUs (AMD EPYC).", "a search for a step's saddles with the learned potential PET-MAD (115 atoms): 2,150 s on 16 vCPUs (AMD EPYC).", "rev-vdW-DF2 search for a saddle and its ends in our DFT code, with the learned potential PET-MAD choosing the steps (115 atoms): 1,647 s on 16 vCPUs (AMD EPYC).", "rev-vdW-DF2 relaxation of a slab in our DFT code (100 atoms): 52 s on 16 vCPUs (AMD EPYC).", "rev-vdW-DF2 single point on a slab in our DFT code, with a search for lower electronic states, 3 runs (100 to 115 atoms): 39 to 812 s each on 16 vCPUs (AMD EPYC, Intel Xeon).", "r²SCAN+rVV10 single point on a slab in our DFT code, with a search for lower electronic states, 2 runs (100 to 115 atoms): 264 to 406 s each on 16 vCPUs (AMD EPYC).", "optB88-vdW single point on a slab in our DFT code, with a search for lower electronic states, 2 runs (100 to 115 atoms): 155 to 194 s each on 16 vCPUs (Intel Xeon).", "RPBE single point on a slab in our DFT code, with a search for lower electronic states, 2 runs (100 to 115 atoms): 72 to 118 s each on 16 vCPUs (AMD EPYC, Intel Xeon).", "searches for saddles and their ends with a learned potential, and not DFT (115 atoms): 28 s on one shared H100.", "rev-vdW-DF2 force constants of an adsorbate by finite differences in our DFT code, 3 runs (115 atoms): 977 to 1,196 s each on 16 vCPUs (AMD EPYC)."]}